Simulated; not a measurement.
{"series": "Selective deposition: a layer of each inhibitor on bare Pt(111)", "what_changes": "the inhibitor", "about": "These values are gathered from the members' own records, and the series may have further members that aren't given here. A pair of members is compared in the methods that have both. The methods disagree on it if two put it in opposite orders, each by more than any stated margin, and it's otherwise too close to tell if one is within that margin. Signs are counted likewise. A percentage is null where the mean size is within the margin. Agreement between methods doesn't show that they're right.", "quantities": [{"quantity": "the energy of adding the first molecule, in eV", "methods_and_checks": ["Plane-wave PAW DFT on slabs in the DFT code, with no zero-point terms. Learned potentials proposed the packings, r²SCAN+rVV10 relaxed them, and any other method is a single point on those. Each energy is that of its own equation, and the full layer is by our own criterion. A lower packing may exist. This method's transition states missed our check against measurements: r²SCAN+rVV10 put 18 of 19, mostly of small molecules on silicon and metals, lower against the gas than experiments do, and was off by 0.38 eV on average (76% of their mean size, or 3.7 decades in a rate at 250 °C), and rev-vdW-DF2 by 0.30 eV (59%). A second check judged r²SCAN+rVV10's mean errors by pass marks that we fixed beforehand. Its measurements are mostly of small molecules, and its desorptions mostly of weakly bound ones, near 200 K. The 55 free-energy barriers to desorption from metals were 22% off, mostly too high, which passes, but is no better than guessing one value for all (rev-vdW-DF2 was 30% off, mostly too low, and misses). Without Au and Ag r²SCAN+rVV10's error is 32%, which would miss. The 31 on bare oxides and graphite were 18% off, which passes (rev-vdW-DF2 was 29% off, and misses). The 20 prefactors of desorption were 1.5 decades off, mostly too high, which only just passes, but is no better than guessing one value for all. The 16 free-energy barriers to a first reaction on metals were 26% off, mostly too low, which misses (rev-vdW-DF2 was 26% off, mostly too low, and misses). The 14 free-energy barriers to a layer's decomposition on metals were 51% off, mostly too high, which misses, and is no better than guessing one value for all (rev-vdW-DF2 was 50% off, and misses). The worst was four times too high, in a perfect layer that left its fragments no free site, and 3 more layers gave no value. The 10 chances that a precursor reacts at a collision were 4.2 decades off, too high in 8, which misses, and is no better than guessing one value for all (rev-vdW-DF2 was 4.0 decades off, too high in 8, and misses). About half of those references are our estimates from the dose that saturates a face, whereas the calculation is for its best site. The 12 chances that H₂ or CH₄ reacts at a collision with a metal were 1.6 decades off, too high in 12, which passes (rev-vdW-DF2 was 1.0 decades off, too high in 10, and passes). The 43 full layers' densities were 27% off, which misses. On metals the outcome was right for 42 of 43 molecules that react on heating, and 18 of 27 that leave whole, which misses. Another 5 of its slowest cases hadn't ended. No rate was checked for a precursor of Mo, Ru or Hf, on a native oxide, or for any precursor on a layer. The agreement is also counted without RPBE, for lack of a dispersion term. These are calculated steps on ideal slabs, and no forecast of whether or where a film grows, even where the methods agree. A rule that we built on such steps called 22 of 50 published cases of selective deposition rightly (44%), where always saying “no selectivity” gets 25."], "members": [{"member": "AcOH [acetic acid]", "note": "AcOH → C₂H₃O₂* + ½ H₂ (scission of its O–H bond), up to 7.2 per nm².", "r²SCAN+rVV10": -0.52, "rev-vdW-DF2": -0.28, "optB88-vdW": -0.34, "RPBE": 0.53}, {"member": "BuPO₃H₂ [butylphosphonic acid]", "note": "BuPO₃H₂ → PC₄H₁₀O₃* + ½ H₂ (scission of one of its C–H bonds), up to 4.8 per nm². Its own record lists a doubt.", "r²SCAN+rVV10": -1.19, "rev-vdW-DF2": -0.79, "optB88-vdW": -0.89, "RPBE": 0.94}, {"member": "BuSH [butanethiol]", "note": "BuSH → C₄H₉S* + ½ H₂ (scission of its S–H bond), up to 5.4 per nm².", "r²SCAN+rVV10": -2.19, "rev-vdW-DF2": -1.86, "optB88-vdW": -1.87, "RPBE": -0.56}, {"member": "EtOH [ethanol]", "note": "EtOH → C₂H₅O* + ½ H₂ (scission of one of its C–H bonds), up to 4.2 per nm².", "r²SCAN+rVV10": -0.68, "rev-vdW-DF2": -0.52, "optB88-vdW": -0.56, "RPBE": 0.3}, {"member": "Hacac [acetylacetone (enol)]", "note": "Hacac → C₅H₇O₂* + ½ H₂ (scission of one of its C–H bonds, in whose relaxed product other bonds changed too (O–H formed)), up to 2.4 per nm². Its own record lists a doubt.", "r²SCAN+rVV10": -1.41, "rev-vdW-DF2": -1.03, "optB88-vdW": -1.07, "RPBE": 0.5}, {"member": "Si(nPr)(OMe)₃ [trimethoxy(propyl)silane]", "note": "Si(nPr)(OMe)₃ → SiC₆H₁₅O₃* + ½ H₂ (scission of one of its C–H bonds), up to 1.8 per nm².", "r²SCAN+rVV10": -1.28, "rev-vdW-DF2": -0.84, "optB88-vdW": -0.96, "RPBE": 1.37}, {"member": "SiMe₂(NMe₂)₂ [bis(dimethylamino)dimethylsilane]", "note": "SiMe₂(NMe₂)₂ → SiC₆H₁₇N₂* + ½ H₂ (scission of one of its C–H bonds), up to 1.2 per nm². Its own record lists a doubt.", "r²SCAN+rVV10": -2.24, "rev-vdW-DF2": -1.73, "optB88-vdW": -1.76, "RPBE": 0.84}, {"member": "SiMe₃(NMe₂) [(dimethylamino)trimethylsilane]", "note": "SiMe₃(NMe₂) → SiC₅H₁₄N* + ½ H₂ (scission of one of its C–H bonds), up to 1.8 per nm².", "r²SCAN+rVV10": -1.57, "rev-vdW-DF2": -1.2, "optB88-vdW": -1.26, "RPBE": 0.71}, {"member": "aniline", "note": "aniline → aniline*, up to 1.8 per nm².", "r²SCAN+rVV10": -2.89, "rev-vdW-DF2": -2.37, "optB88-vdW": -2.19, "RPBE": -0.38}, {"member": "butanal", "note": "butanal → C₄H₇O* + ½ H₂ (scission of one of its C–H bonds), up to 5.4 per nm².", "r²SCAN+rVV10": -1.48, "rev-vdW-DF2": -1.18, "optB88-vdW": -1.22, "RPBE": -0.04}, {"member": "hexyne [3-hexyne]", "note": "hexyne → C₆H₉* + ½ H₂ (scission of one of its C–H bonds), up to 3.0 per nm².", "r²SCAN+rVV10": -2.93, "rev-vdW-DF2": -2.52, "optB88-vdW": -2.41, "RPBE": -0.88}, {"member": "pyridine", "note": "pyridine → C₅H₄N* + ½ H₂ (scission of one of its C–H bonds), up to 4.2 per nm².", "r²SCAN+rVV10": -1.65, "rev-vdW-DF2": -1.4, "optB88-vdW": -1.38, "RPBE": -0.37}], "agreement": {"margin": 0.03, "all methods but RPBE": {"on_each_member's_sign": {"agree": 12, "disagree": 0}, "on_each_pair's_order": {"agree": 64, "disagree": 1, "too_close_to_tell": 1}}, "all methods": {"on_each_member's_sign": {"agree": 5, "disagree": 7}, "on_each_pair's_order": {"agree": 46, "disagree": 18, "too_close_to_tell": 2}}, "rev-vdW-DF2 against r²SCAN+rVV10": {"on_each_member's_sign": {"agree": 12, "disagree": 0}, "on_each_pair's_order": {"agree": 64, "disagree": 1, "too_close_to_tell": 1}, "mean_difference": 0.359, "mean_absolute_difference_as_percent_of_the_mean_size": 21.5, "mean_absolute_difference_in_changes_between_members_as_percent_of_their_mean_size": 14.4}, "optB88-vdW against r²SCAN+rVV10": {"on_each_member's_sign": {"agree": 12, "disagree": 0}, "on_each_pair's_order": {"agree": 65, "disagree": 1}, "mean_difference": 0.343, "mean_absolute_difference_as_percent_of_the_mean_size": 20.6, "mean_absolute_difference_in_changes_between_members_as_percent_of_their_mean_size": 19.3}, "RPBE against r²SCAN+rVV10": {"on_each_member's_sign": {"agree": 5, "disagree": 7}, "on_each_pair's_order": {"agree": 46, "disagree": 18, "too_close_to_tell": 2}, "mean_difference": 1.92, "mean_absolute_difference_as_percent_of_the_mean_size": 114.8, "mean_absolute_difference_in_changes_between_members_as_percent_of_their_mean_size": 87.9}}}, {"quantity": "the mean energy of adding a molecule, up to the full layer, in eV", "methods_and_checks": ["Plane-wave PAW DFT on slabs in the DFT code, with no zero-point terms. Learned potentials proposed the packings, r²SCAN+rVV10 relaxed them, and any other method is a single point on those. Each energy is that of its own equation, and the full layer is by our own criterion. A lower packing may exist. This method's transition states missed our check against measurements: r²SCAN+rVV10 put 18 of 19, mostly of small molecules on silicon and metals, lower against the gas than experiments do, and was off by 0.38 eV on average (76% of their mean size, or 3.7 decades in a rate at 250 °C), and rev-vdW-DF2 by 0.30 eV (59%). A second check judged r²SCAN+rVV10's mean errors by pass marks that we fixed beforehand. Its measurements are mostly of small molecules, and its desorptions mostly of weakly bound ones, near 200 K. The 55 free-energy barriers to desorption from metals were 22% off, mostly too high, which passes, but is no better than guessing one value for all (rev-vdW-DF2 was 30% off, mostly too low, and misses). Without Au and Ag r²SCAN+rVV10's error is 32%, which would miss. The 31 on bare oxides and graphite were 18% off, which passes (rev-vdW-DF2 was 29% off, and misses). The 20 prefactors of desorption were 1.5 decades off, mostly too high, which only just passes, but is no better than guessing one value for all. The 16 free-energy barriers to a first reaction on metals were 26% off, mostly too low, which misses (rev-vdW-DF2 was 26% off, mostly too low, and misses). The 14 free-energy barriers to a layer's decomposition on metals were 51% off, mostly too high, which misses, and is no better than guessing one value for all (rev-vdW-DF2 was 50% off, and misses). The worst was four times too high, in a perfect layer that left its fragments no free site, and 3 more layers gave no value. The 10 chances that a precursor reacts at a collision were 4.2 decades off, too high in 8, which misses, and is no better than guessing one value for all (rev-vdW-DF2 was 4.0 decades off, too high in 8, and misses). About half of those references are our estimates from the dose that saturates a face, whereas the calculation is for its best site. The 12 chances that H₂ or CH₄ reacts at a collision with a metal were 1.6 decades off, too high in 12, which passes (rev-vdW-DF2 was 1.0 decades off, too high in 10, and passes). The 43 full layers' densities were 27% off, which misses. On metals the outcome was right for 42 of 43 molecules that react on heating, and 18 of 27 that leave whole, which misses. Another 5 of its slowest cases hadn't ended. No rate was checked for a precursor of Mo, Ru or Hf, on a native oxide, or for any precursor on a layer. The agreement is also counted without RPBE, for lack of a dispersion term. These are calculated steps on ideal slabs, and no forecast of whether or where a film grows, even where the methods agree. A rule that we built on such steps called 22 of 50 published cases of selective deposition rightly (44%), where always saying “no selectivity” gets 25."], "members": [{"member": "AcOH [acetic acid]", "note": "AcOH → C₂H₃O₂* + ½ H₂ (scission of its O–H bond), up to 7.2 per nm².", "r²SCAN+rVV10": -0.52, "rev-vdW-DF2": -0.26, "optB88-vdW": -0.38, "RPBE": 0.93}, {"member": "BuPO₃H₂ [butylphosphonic acid]", "note": "BuPO₃H₂ → PC₄H₁₀O₃* + ½ H₂ (scission of one of its C–H bonds), up to 4.8 per nm². Its own record lists a doubt.", "r²SCAN+rVV10": -1.21, "rev-vdW-DF2": -0.99, "optB88-vdW": -1.2}, {"member": "BuSH [butanethiol]", "note": "BuSH → C₄H₉S* + ½ H₂ (scission of its S–H bond), up to 5.4 per nm².", "r²SCAN+rVV10": -1.69, "rev-vdW-DF2": -1.46, "optB88-vdW": -1.53, "RPBE": -0.06}, {"member": "EtOH [ethanol]", "note": "EtOH → C₂H₅O* + ½ H₂ (scission of one of its C–H bonds), up to 4.2 per nm².", "r²SCAN+rVV10": -0.67, "rev-vdW-DF2": -0.51, "optB88-vdW": -0.57, "RPBE": 0.45}, {"member": "Hacac [acetylacetone (enol)]", "note": "Hacac → C₅H₇O₂* + ½ H₂ (scission of one of its C–H bonds, in whose relaxed product other bonds changed too (O–H formed)), up to 2.4 per nm². Its own record lists a doubt.", "r²SCAN+rVV10": -1.26, "rev-vdW-DF2": -0.91, "optB88-vdW": -0.99, "RPBE": 0.79}, {"member": "Si(nPr)(OMe)₃ [trimethoxy(propyl)silane]", "note": "Si(nPr)(OMe)₃ → SiC₆H₁₅O₃* + ½ H₂ (scission of one of its C–H bonds), up to 1.8 per nm².", "r²SCAN+rVV10": -1.1, "rev-vdW-DF2": -0.71, "optB88-vdW": -0.93, "RPBE": 1.58}, {"member": "SiMe₂(NMe₂)₂ [bis(dimethylamino)dimethylsilane]", "note": "SiMe₂(NMe₂)₂ → SiC₆H₁₇N₂* + ½ H₂ (scission of one of its C–H bonds), up to 1.2 per nm². Its own record lists a doubt.", "r²SCAN+rVV10": -1.84, "rev-vdW-DF2": -1.35, "optB88-vdW": -1.41, "RPBE": 1.33}, {"member": "SiMe₃(NMe₂) [(dimethylamino)trimethylsilane]", "note": "SiMe₃(NMe₂) → SiC₅H₁₄N* + ½ H₂ (scission of one of its C–H bonds), up to 1.8 per nm².", "r²SCAN+rVV10": -1.38, "rev-vdW-DF2": -1.02, "optB88-vdW": -1.13, "RPBE": 0.96}, {"member": "aniline", "note": "aniline → aniline*, up to 1.8 per nm².", "r²SCAN+rVV10": -2.4, "rev-vdW-DF2": -1.9, "optB88-vdW": -1.71, "RPBE": 0.17}, {"member": "butanal", "note": "butanal → C₄H₇O* + ½ H₂ (scission of one of its C–H bonds), up to 5.4 per nm².", "r²SCAN+rVV10": -1.3, "rev-vdW-DF2": -1.06, "optB88-vdW": -1.18, "RPBE": 0.18}, {"member": "hexyne [3-hexyne]", "note": "hexyne → C₆H₉* + ½ H₂ (scission of one of its C–H bonds), up to 3.0 per nm².", "r²SCAN+rVV10": -2.34, "rev-vdW-DF2": -1.93, "optB88-vdW": -1.84, "RPBE": 0.09}, {"member": "pyridine", "note": "pyridine → C₅H₄N* + ½ H₂ (scission of one of its C–H bonds), up to 4.2 per nm².", "r²SCAN+rVV10": -1.31, "rev-vdW-DF2": -1.06, "optB88-vdW": -1.08, "RPBE": 0.28}], "agreement": {"margin": 0.03, "all methods but RPBE": {"on_each_member's_sign": {"agree": 12, "disagree": 0}, "on_each_pair's_order": {"agree": 57, "disagree": 7, "too_close_to_tell": 2}}, "all methods": {"on_each_member's_sign": {"agree": 2, "disagree": 10}, "on_each_pair's_order": {"agree": 42, "disagree": 20, "too_close_to_tell": 4}}, "rev-vdW-DF2 against r²SCAN+rVV10": {"on_each_member's_sign": {"agree": 12, "disagree": 0}, "on_each_pair's_order": {"agree": 59, "disagree": 4, "too_close_to_tell": 3}, "mean_difference": 0.322, "mean_absolute_difference_as_percent_of_the_mean_size": 22.7, "mean_absolute_difference_in_changes_between_members_as_percent_of_their_mean_size": 19.7}, "optB88-vdW against r²SCAN+rVV10": {"on_each_member's_sign": {"agree": 12, "disagree": 0}, "on_each_pair's_order": {"agree": 58, "disagree": 6, "too_close_to_tell": 2}, "mean_difference": 0.256, "mean_absolute_difference_as_percent_of_the_mean_size": 18.0, "mean_absolute_difference_in_changes_between_members_as_percent_of_their_mean_size": 32.6}, "RPBE against r²SCAN+rVV10": {"on_each_member's_sign": {"agree": 1, "disagree": 10}, "on_each_pair's_order": {"agree": 35, "disagree": 17, "too_close_to_tell": 3}, "mean_difference": 2.05, "mean_absolute_difference_as_percent_of_the_mean_size": 142.4, "mean_absolute_difference_in_changes_between_members_as_percent_of_their_mean_size": 108.3}}}]}